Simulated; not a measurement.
{"formula": "V4Zn2CN", "space_group": "P-3m1", "property": "relaxed structure and formation energy", "method": {"name": "r²SCAN", "program": "dft", "known_error": "On magnetic metals in our tests, it missed measured formation enthalpies by 0.08 eV per atom and volumes by 2% on average. Its competing phases and elements may have used any of our builds. Put on one zero, their energies agreed within 0.13 meV per atom in nine of ten, but about one magnetic run in fifty ended in another state."}, "notes": ["A learned potential took the relaxation's first steps, and DFT finished it. No distortion of lower symmetry was looked for, except any that an order of spins or orbitals brings, so the crystal may be unstable against one.", "The hull is built from a list of measured and predicted phases of these elements, in the same method. Most of those were relaxed by a learned potential and then loosely by DFT, which in a few left the potential's cell as it was.", "In our tests the cohesive energies of 22 transition metals missed by 0.4 eV per atom on average, and a compound carries its elements' errors in proportion.", "The states at the Fermi level are averaged over about 0.1 eV.", "A label such as V1 counts that element's sites, in the structure's order.", "The formation energy is relative to bcc V, hcp Zn, graphite and N₂ molecules.", "Our list of phases has no other structure of this formula, so none was compared."], "caution": "Some of these results are doubtful; see the notes after them.", "structure": {"cell": {"a": 2.887, "c": 12.966}, "sites": [["V", "2d", "1/3", "2/3", 0.0847], ["V", "2d", "1/3", "2/3", 0.4169], ["Zn", "2d", "1/3", "2/3", 0.7487], ["C", "1a", 0, 0, 0], ["N", "1b", 0, 0, 0.5]], "relaxed_in": "r²SCAN", "before_relaxation": {"source": "a calculated one from the Open Quantum Materials Database", "space_group": "P-3m1", "cell": {"a": 2.906, "c": 12.954}, "sites": [["V", "2d", "1/3", "2/3", 0.0842], ["V", "2d", "1/3", "2/3", 0.4181], ["Zn", "2d", "1/3", "2/3", 0.7489], ["C", "1a", 0, 0, 0], ["N", "1b", 0, 0, 0.5]]}}, "values": {"formation_energy_eV_per_atom": -0.597, "energy_above_hull_meV_per_atom": 55, "cohesive_energy_eV_per_atom": 4.85, "band_gap_eV": 0.0, "states_at_fermi_level_per_eV_per_atom": 0.41, "unenhanced_sommerfeld_coefficient_mJ_per_K2_per_mol_of_atoms": 0.96, "density_g_per_cm3": 6.4, "volume_Å3_per_atom": 11.7, "magnetic_order": "antiferromagnetic", "kind_of_order_is_decided_in_this_method": true, "net_moment_μB_per_formula_unit": 0.0, "dimensions_of_bonding": 3, "is_polar": false, "nearest_neighbours_Å": {"V–N": 1.98, "V–C": 2.0, "V–Zn": 2.72}, "neighbours": {"V1": "3 C at 2.00 Å, 3 Zn at 2.73 Å and 9 V (3 at 2.76 and 6 at 2.89 Å)", "V2": "3 N at 1.98 Å, 3 Zn at 2.72 Å and 9 V (3 at 2.72 and 6 at 2.89 Å)", "Zn": "6 V (3 at 2.72 and 3 at 2.73 Å) and 6 Zn at 2.89 Å [anticuboctahedron]", "C": "6 V at 2.00 Å [CV₆ octahedron]", "N": "6 V at 1.98 Å [NV₆ octahedron, angles 87 to 93°]"}, "lowest_mixture_of_other_formulas": [{"formula": "V3Zn2N", "space_group": "P4_132", "share_of_atoms": 0.675, "formation_energy_eV_per_atom": -0.646, "structure_is_from": "the Materials Project"}, {"formula": "V6C5", "space_group": "P3_112", "share_of_atoms": 0.275, "formation_energy_eV_per_atom": -0.662, "structure_is_from": "the Materials Project"}, {"formula": "VN", "space_group": "P-6m2", "share_of_atoms": 0.025, "formation_energy_eV_per_atom": -1.355, "structure_is_from": "the Materials Project"}, {"formula": "Zn", "share_of_atoms": 0.025}], "energy_above_that_mixture_meV_per_atom": 55}, "notes_on_the_results": {"notes": ["Through its 3 C, V1 shares edges with 3 V, and corners with 9 V (V–C–V 93 to 180°). Through its 3 N, V2 shares edges with 3 V, and corners with 9 V (V–N–V 93 to 180°). That count leaves out Zn.", "DFT often gives a metal weak moments that the real one lacks, so this one's may not be real."]}, "run_times": {"relaxation_and_ground_state": ["The learned potential PET-OMat, first guess at the structure, which DFT may not use (8 atoms): 7 s on 4 vCPUs (AMD EPYC).", "r²SCAN single point, 12 runs (8 atoms): from 7 s (432 k-points, light settings) to 27 s (432 k-points, spin-polarised, light settings) on 4 vCPUs (AMD EPYC), summing to 3.1 min.", "r²SCAN single point, 13 runs (16 atoms, spin-polarised): from 7 s (225 k-points, light settings) to 26 s (486 k-points) on 16 vCPUs (AMD EPYC), summing to 3.0 min.", "r²SCAN relaxation, 5 runs (spin-polarised, 5 steps): from 9 s (8 atoms, 441 k-points) to 27 s (16 atoms, 192 k-points) on 16 vCPUs (AMD EPYC), summing to 68 s.", "r²SCAN single point with band energies (16 atoms, 486 k-points, bands at 332 k-points, spin-polarised): 52 s on 16 vCPUs (AMD EPYC).", "Together these used 93 vCPU-minutes."]}}